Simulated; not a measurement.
{"formula": "CrNiAs2", "space_group": "Pnnm", "property": "surface energy and work function", "of": {"face": "(0 1 0)", "terminations": ["2 As, with Ni at 0.93 Å beneath it as cut", "2 As, with Cr2Ni2 at 1.02 Å, 2 As at 2.04 Å, 2 As at 3.21 Å and Cr2Ni at 4.19 Å beneath it as cut"]}, "method": {"name": "r²SCAN on a slab", "program": "dft", "known_error": "In our r²SCAN tests on four faces of Fe and Ni, work functions were 0.25 to 1.0 eV too low, and Fe's mean surface energy matched measurement; other magnets' are untested."}, "notes": ["The slab was started in the crystal's magnetic order, and no other was tried at the face.", "The surface stress is rough: in our test on one face of a metal, it went from 0.8 to 1.9 N/m with the mesh and the thickness.", "The moments are sizes, for each element's outermost atoms, however deep those lie. Each is within a sphere whose radius is about 0.4 of its atom's shortest bond, so a change in that bond at the face changes the value by that alone.", "The cut breaks 10.3 Cr–As (2.48 to 2.51 Å) and 10.3 Ni–As (2.53 to 2.65 Å) bonds per nm², for the two new faces together.", "The slab's two sides differ, so its energy and stress are their means, and any pair of numbers is in the order of the terminations.", "The slab is bare and stoichiometric. A learned potential (PET-OMat) chose its cut and starting positions, from which r²SCAN relaxed it, with its middle held. A reconstruction may have been missed, and no other thickness was tried.", "The remaining notes are on the crystal's structure and ground state.", "The crystal's relaxation began in space group Pmn2_1 with 8 atoms in the primitive cell, and ended within 0.03 Å of the higher symmetry of space group Pnnm.", "r²SCAN puts the magnetic metals Cr, Fe and Co too low in energy beside many of their compounds, so one that has been made can seem unstable, most of all where that element is among its competing phases.", "r²SCAN can give a metal moments that are too large, or that the real one lacks, and can choose the wrong order."], "caution": "The crystal's structure or ground state is in some doubt; see the notes after the results.", "values": {"mean_surface_energy_J_per_m2": 0.89, "work_function_eV": [4.99, 4.95], "mean_tensile_surface_stress_averaged_over_directions_N_per_m": 0.2, "outer_atoms_move_out_from_slab_middle_A": [{"As": -0.14}, {"As": -0.14}], "moment_within_spheres_of_topmost_atoms_μB": [{"Cr": 3.0}, {"Cr": 2.98}], "their_moment_within_spheres_in_the_crystal_μB": [{"Cr": 2.72}, {"Cr": 2.74}]}, "structure": {"cell": {"a": 5.305, "b": 6.39, "c": 3.655}, "sites": [["Cr", "2a", 0, 0, 0], ["Ni", "2d", 0, 0.5, 0.5], ["As", "4g", 0.2281, 0.3402, 0]], "relaxed_in": "r²SCAN", "starting_structure": "a calculated one from the Open Quantum Materials Database", "slab": {"atoms": 64, "thickness_A": 12.8, "surface_cell": {"a": 3.66, "b": 21.22, "gamma": 90.0}}}, "ground_state": {"method": "r²SCAN", "program": "dft", "energy_above_hull_meV_per_atom": 57, "magnetic_order": "antiferromagnetic"}, "notes_on_the_results": {"notes": ["Another cut of this face gives 0.89 J/m², as the mean of its two sides.", "The remaining notes are on the crystal's structure and ground state.", "In its magnetic order, a distortion shifts atoms by up to 0.09 Å, which is averaged out in the structure that is given."]}, "run_times": {"this_property": ["The learned potential PET-OMat, first guess at the structure, which DFT may not use (32 atoms): 24 s on 4 vCPUs (Intel Xeon).", "The learned potential PET-OMat, screening and relaxations of candidate slabs, 3 runs (at most 96 atoms): from 61 s (1 face) to 2.7 min (5 faces) on 16 vCPUs, summing to 5.5 min.", "r²SCAN relaxation in a fixed cell, 5 runs (spin-polarised, cell with vacuum): from 75 s (32 atoms, 30 k-points, 7 steps) to 12 min (96 atoms, 20 k-points, 10 steps) on 16 vCPUs (AMD EPYC), summing to 22 min.", "r²SCAN relaxation in a fixed cell (96 atoms, 20 k-points, spin-polarised, cell with vacuum, 9 steps): 13 min on 32 vCPUs (AMD EPYC).", "r²SCAN single point, 9 runs (spin-polarised): from 81 s (32 atoms, 75 k-points, cell with vacuum) to 12 min (96 atoms, 30 k-points, cell with vacuum) on 16 vCPUs (AMD EPYC), summing to 36 min.", "Together these used 24 vCPU-hours.", "These runs were for 6 cuts of its faces together."]}}